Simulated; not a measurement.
{"subject": "Diffusion of one Cr adatom at a B step (with a triangular microfacet) of Al(111)", "series": ["Adatoms at a B step (with a triangular microfacet) of Al(111), in which the adatom changes", "Cr adatoms at a B step (with a triangular microfacet) of metals' close-packed faces, in which the substrate's metal changes"], "substrate": "The cell has Al₉₆ and one adatom, in 11.28 × 13.23 Å at 90°, and is 25.3 Å high. It was cut from the fcc crystal (a = 3.990 Å in r²SCAN+rVV10), with close-packed rows along x, and its lowest 48 atoms are held. The slab is the vicinal (3 3 2) face, whose straight steps have no kinks and lie only five or six rows apart. The clean slab was relaxed in each semilocal method, also from one random shake, which found nothing lower by over 0.02 eV. No other reconstruction was tried, whatever the real face does.", "method": {"r²SCAN+rVV10": "Plane-wave PAW in the DFT code, with a cutoff of 510 eV (the middle of a smooth one), 3 × 3 k-points centred on Γ, Gaussian smearing of 0.15 eV extrapolated to zero, and a dipole correction. Spin is collinear, with a free moment. Each site and saddle is converged to 0.03 eV/Å on DFT's own forces, and each saddle's DFT curvature along its path is negative or nearly zero, unless a doubt says otherwise. Forces had an SCF tolerance of 1e-6 eV an atom, which is looser than the default. Each energy had the default, and the program's search for lower electronic states.", "PBEsol": "Converged in the same way at its own lattice constant (+0.6%), with a cutoff of 420 eV. r²SCAN+rVV10's points didn't give its barriers, so it had a search of its own, from those paths.", "RPBE": "Converged in the same way at its own lattice constant (+1.9%), with a cutoff of 420 eV. It had a search of its own, from r²SCAN+rVV10's paths. Its search took in a site that another search had found, and that proved lower in this method.", "search": "The learned potential PET-OMat-S v1.0.0, corrected to this case's 57 r²SCAN+rVV10 points, proposed the structures. From 19 unlike places it found 8 sites and traced 7 paths between sites, and 4 exchanges with one surface atom, of which DFT followed the lowest if it came within about 0.6 eV of the hops. Every energy here is DFT's, but which sites a saddle joins, and the stability of each point in other directions, rest on that corrected potential.", "left_out": "The energies have no zero-point or thermal part, and no spin–orbit coupling. The cell is neutral, and the surface has no defects but those named."}, "known_errors": ["Against 5 measured barriers along steps, r²SCAN+rVV10's median error is 35% (0.27 eV), and against 10 measured Ehrlich–Schwoebel barriers it is 0.15 eV (120% of their mean size), with 0.68 eV the worst. PBEsol's are 39% and 136%, and RPBE's 30% and 98%. Always guessing the median measured value would err by 18% and 0.05 eV (44%), so both miss our marks. It was noticed afterwards that one measured descent probably counts from a trap at the step's brink. Counted so, r²SCAN+rVV10's median error falls to 0.10 eV (85%), which still misses. Real steps have kinks, at which descent can be easier. On flat faces, mostly of metals, r²SCAN+rVV10's barriers have a median error of 26% against 87 measurements, which misses our mark of 20%.", "Against 26 measured adsorption energies of metal atoms, nearly all on metals, r²SCAN+rVV10's median error is 26% (0.53 eV; always guessing the measured median gives 15%), and it binds too strongly in 21. That misses our mark of 10%.", "A harder search from other starts, begun on another potential, was made for 7 random cases of this sort (1 slower one had not ended, and may do worse). It changed none of 27 barriers by over 0.03 eV, and 1 more had a value in only one of the searches. Rearranged structures are only met by chance, and it met one over 0.1 eV below the usual search's lowest in none of those cases.", "In 4 random cases at steps, one more layer with a finer k-mesh and more vacuum changed barriers by a mean of 0.02 eV (4% of their mean size) and at most 0.05 eV, and adsorption energies by a mean of 0.01 eV (1% or less of their mean size) and at most 0.01 eV. It changed one case's Ehrlich–Schwoebel barriers by more, from +0.09 to -0.06 eV by a hop, and from -0.07 to -0.16 by exchange. Wider terraces weren't tried. "], "meanings": "An adsorption energy is from the clean slab and the free atom, and is negative where the atom binds. The terrace's hop runs along the step, between the first and second rows behind the edge's own. A barrier for descending counts from the lowest site at the brink, or from the terrace's if the brink has none. An Ehrlich–Schwoebel barrier is the descent's saddle less that of the terrace's hop. In an exchange the adatom takes the place of an atom of the edge, and pushes it out to the step's foot. Exchange on the terrace and along the foot isn't covered, though on some (100) faces it is the terrace's easier move.", "doubts": ["Some of these results are doubtful; see the notes after them."], "energies_eV": {"barrier for hopping on the terrace": {"r²SCAN+rVV10": 0.036, "PBEsol": 0.077}, "barrier for hopping along the step's foot": {"r²SCAN+rVV10": 0.434, "PBEsol": 0.375, "RPBE": 0.394}, "barrier for descending by a hop": {"r²SCAN+rVV10": 0.348, "PBEsol": 0.4, "RPBE": 0.312}, "Ehrlich–Schwoebel barrier, by a hop": {"r²SCAN+rVV10": 0.322, "PBEsol": 0.378}, "barrier for descending by exchange": {"r²SCAN+rVV10": 0.024, "RPBE": 0.004}, "Ehrlich–Schwoebel barrier, by exchange": {"r²SCAN+rVV10": -0.003, "PBEsol": -0.023}, "energy at the step's foot, from the terrace": {"r²SCAN+rVV10": -0.901, "PBEsol": -0.959, "RPBE": -0.803}, "adsorption energy at the step's foot": {"r²SCAN+rVV10": -2.849, "PBEsol": -3.202, "RPBE": -2.546}, "adsorption energy in the rearranged structure": {"r²SCAN+rVV10": -3.321}}, "not_found": ["The barrier for hopping on the terrace isn't given in RPBE, as RPBE's lowest route has its top at the brink, between the edge's row and the first one behind it. That route's top lies 0.03 eV above the site.", "Nor is any Ehrlich–Schwoebel barrier given in RPBE, as those count from the terrace's saddle.", "PBEsol has no barrier for descending by exchange, as it puts the saddle's structure 0.001 eV below the site's."], "agreement_between_methods": ["The barrier for hopping along the step's foot spans 0.059 eV among these 3 methods, or 15% of their mean size.", "The adsorption energy at the step's foot spans 0.656 eV among these 3 methods, or 23% of their mean size.", "Of descent by a hop and descent by exchange, descent by exchange is lower in r²SCAN+rVV10 and RPBE.", "They agree on the sign of each energy that more than one of them gives."], "sites_and_saddles_in_r²SCAN+rVV10": {"terrace site": {"nearest_neighbours_A": "2 Al at 2.63, 1 Al at 2.66", "distance_beyond_the_edge's_row_A": -4.05, "height_over_the_edge's_row_A": 2.05, "most_displaced_atom_of_the_slab": "Al, by 0.08 Å", "adatom's_Hirshfeld_moment_muB": 4.58, "cell's_moment_muB": 4.63, "change_in_the_work_function_eV": -0.3, "atoms_around_the_adatom_A": "Cr 0.00 0.00 0.00; Al 1.48 -0.38 -2.14; Al -1.48 -0.38 -2.14; Al 0.00 2.05 -1.70; Al 0.00 -2.73 -2.53; Al 2.84 2.01 -1.68; Al -2.84 2.01 -1.68"}, "saddle on the terrace": {"energy_over_the_terrace_site_eV": 0.036, "nearest_neighbours_A": "2 Al at 2.61, 1 Al at 2.76", "distance_beyond_the_edge's_row_A": -3.3, "height_over_the_edge's_row_A": 2.04, "most_displaced_atom_of_the_slab": "Al, by 0.15 Å", "adatom's_Hirshfeld_moment_muB": 4.58, "cell's_moment_muB": 4.74, "change_in_the_work_function_eV": -0.32, "adatom's_rough_share_of_the_motion_along_the_path": 0.83, "atoms_around_the_adatom_A": "Cr 0.00 0.00 0.00; Al -1.17 1.35 -1.90; Al 0.37 -1.18 -2.30; Al 1.74 1.23 -1.75; Al -2.45 -1.10 -2.14; Al 0.32 3.62 -1.41; Al 3.18 -1.13 -2.23"}, "site at the brink": {"energy_over_the_terrace_site_eV": 0.01, "nearest_neighbours_A": "1 Al at 2.56, 1 Al at 2.57, 1 Al at 2.90, 1 Al at 2.94", "distance_beyond_the_edge's_row_A": -1.08, "height_over_the_edge's_row_A": 1.9, "most_displaced_atom_of_the_slab": "Al, by 0.34 Å", "adatom's_Hirshfeld_moment_muB": 4.49, "cell's_moment_muB": 4.66, "change_in_the_work_function_eV": -0.32, "atoms_around_the_adatom_A": "Cr 0.00 0.00 0.00; Al 0.77 1.69 -1.76; Al -0.87 -1.05 -2.18; Al 1.96 -0.89 -1.94; Al -2.11 1.31 -1.57; Al 3.54 1.46 -1.70; Al 0.61 -3.35 -2.48"}, "saddle of the descent by a hop": {"energy_over_the_terrace_site_eV": 0.358, "nearest_neighbours_A": "2 Al at 2.61", "distance_beyond_the_edge's_row_A": 1.0, "height_over_the_edge's_row_A": 1.87, "most_displaced_atom_of_the_slab": "Al, by 0.15 Å", "adatom's_Hirshfeld_moment_muB": 4.78, "cell's_moment_muB": 4.89, "change_in_the_work_function_eV": -0.41, "adatom's_rough_share_of_the_motion_along_the_path": 0.97, "atoms_around_the_adatom_A": "Cr 0.00 0.00 0.00; Al -1.55 -0.64 -1.99; Al 1.55 -0.64 -1.99; Al 0.00 -2.96 -2.38; Al 0.00 0.71 -3.97; Al 4.29 -0.67 -2.05; Al -4.29 -0.67 -2.05; Al 2.85 -3.03 -2.42; Al -2.85 -3.03 -2.42"}, "saddle of the descent by exchange": {"energy_over_the_terrace_site_eV": 0.034, "nearest_neighbours_A": "1 Al at 2.55, 1 Al at 2.59, 1 Al at 2.78, 1 Al at 2.90", "distance_beyond_the_edge's_row_A": -0.92, "height_over_the_edge's_row_A": 1.74, "most_displaced_atom_of_the_slab": "Al, by 0.69 Å", "adatom's_Hirshfeld_moment_muB": 4.42, "cell's_moment_muB": 4.63, "change_in_the_work_function_eV": -0.26, "adatom's_rough_share_of_the_motion_along_the_path": 0.27, "atoms_around_the_adatom_A": "Cr 0.00 0.00 0.00; Al -0.61 1.87 -1.62; Al 1.05 -1.27 -1.99; Al -1.80 -1.06 -1.84; Al 2.24 1.14 -1.45; Al -3.34 1.27 -1.56; Al -0.45 0.20 -3.98"}, "site at the step's foot": {"energy_over_the_terrace_site_eV": -0.901, "nearest_neighbours_A": "1 Al at 2.60, 2 Al at 2.72, 2 Al at 2.74", "distance_beyond_the_edge's_row_A": 2.32, "height_over_the_edge's_row_A": -0.17, "most_displaced_atom_of_the_slab": "Al, by 0.18 Å", "adatom's_Hirshfeld_moment_muB": 4.23, "cell's_moment_muB": 4.49, "change_in_the_work_function_eV": -0.08, "atoms_around_the_adatom_A": "Cr 0.00 0.00 0.00; Al 0.00 -1.00 -2.40; Al 1.44 -2.29 -0.21; Al -1.45 -2.29 -0.21; Al 1.42 1.45 -1.83; Al -1.43 1.45 -1.83; Al 2.83 -0.93 -2.25; Al -2.83 -0.93 -2.25; Al 0.00 3.85 -1.47"}, "saddle along the step's foot": {"energy_over_the_terrace_site_eV": -0.467, "nearest_neighbours_A": "1 Al at 2.54, 1 Al at 2.56, 1 Al at 2.76, 1 Al at 2.77", "distance_beyond_the_edge's_row_A": 2.27, "height_over_the_edge's_row_A": -0.21, "most_displaced_atom_of_the_slab": "Al, by 0.30 Å", "adatom's_Hirshfeld_moment_muB": 4.26, "cell's_moment_muB": 4.38, "change_in_the_work_function_eV": -0.1, "adatom's_rough_share_of_the_motion_along_the_path": 0.84, "atoms_around_the_adatom_A": "Cr 0.00 0.00 0.00; Al 0.00 -2.54 -0.06; Al 0.00 1.61 -1.99; Al -1.40 -0.92 -2.20; Al 1.40 -0.92 -2.20; Al 2.81 -2.26 -0.17; Al -2.81 -2.26 -0.17; Al -2.80 1.47 -1.79; Al 2.81 1.47 -1.79"}, "rearranged structure": {"energy_over_the_terrace_site_eV": -1.373, "nearest_neighbours_A": "1 Al at 2.68, 1 Al at 2.69, 1 Al at 2.71, 2 Al at 2.74, 1 Al at 2.79, 1 Al at 2.80, 1 Al at 2.82", "distance_beyond_the_edge's_row_A": -0.0, "height_over_the_edge's_row_A": -0.1, "most_displaced_atom_of_the_slab": "Al, by 2.71 Å, with its neighbours 1 Al at 2.66, 1 Cr at 2.69, 1 Al at 2.71, 1 Al at 2.72, 1 Al at 2.76 Å", "adatom's_Hirshfeld_moment_muB": 3.62, "cell's_moment_muB": 3.59, "change_in_the_work_function_eV": 0.05, "atoms_around_the_adatom_A": "Cr 0.00 0.00 0.00; Al 0.05 -1.09 -2.45; Al -1.29 2.34 0.35; Al -1.39 -2.31 -0.28; Al 1.44 1.38 -1.87; Al 1.42 -2.32 -0.29; Al -2.79 0.03 0.09; Al -1.37 1.27 -2.09; Al 2.82 0.00 0.10; Al -2.82 -1.09 -2.45; Al 2.87 -1.07 -2.45; Al 0.06 3.78 -1.51"}}, "clean_surface": {"work_function_eV": {"r²SCAN+rVV10": 4.13, "PBEsol": 4.11, "RPBE": 3.99}}, "free_atom": {"moment_muB": {"r²SCAN+rVV10": 6.0, "PBEsol": 6.0, "RPBE": 6.0}}, "notes_on_the_results": {"doubts": ["The search met a structure in which the atom has gone beneath the surface, or displaced or reacted with its atoms, and which is 0.47 eV lower in r²SCAN+rVV10, 0.64 eV lower in PBEsol and 0.47 eV lower in RPBE. So any barriers are those of a metastable adatom. In r²SCAN+rVV10 that structure is the exchange's end.", "In r²SCAN+rVV10 a path between sites leads down into a rearranged structure, on the corrected potential. It wasn't counted as a hop, so the atom may well sink or react before it hops, and no rates are given."]}, "run_times": ["r²SCAN+rVV10 relaxation of a bulk metal in the DFT code (1 atoms): 7 s on 8 vCPUs (AMD EPYC).", "r²SCAN+rVV10 relaxation of a clean slab (96 atoms): 130 s on 16 vCPUs (AMD EPYC).", "search for sites and paths on the learned potential PET-OMat-S v1.0.0 (97 atoms): 300 s on 8 vCPUs (AMD EPYC).", "r²SCAN+rVV10 single points that steer the search in the DFT code, 10 runs (97 atoms): 13 to 19 s each on one H100.", "search for sites and paths on the learned potential PET-OMat-S v1.0.0, corrected to the DFT points so far, 14 runs (97 atoms): 148 to 891 s each on 8 vCPUs (AMD EPYC, Intel Xeon).", "r²SCAN+rVV10 points that settle a minimum, and its search for lower states, in the DFT code, 9 runs (97 atoms): 28 to 37 s each on one H100.", "r²SCAN+rVV10 points that settle a saddle, and its search for lower states, in the DFT code, 5 runs (97 atoms): 34 to 121 s each on one H100.", "r²SCAN+rVV10 single point of a clean slab, with the search for lower states, in the DFT code (96 atoms): 209 s on 16 vCPUs (AMD EPYC).", "r²SCAN+rVV10 states of a free atom in the DFT code (1 atoms): 31 s on 8 vCPUs (AMD EPYC).", "r²SCAN+rVV10 single points for the adatom's vibrations in the DFT code, 6 runs (97 atoms): 30 to 35 s each on one H100.", "PBEsol relaxation of a bulk metal in the DFT code (1 atoms): 5 s on 8 vCPUs (AMD EPYC).", "PBEsol relaxation of a clean slab, 2 runs (96 atoms): 25 to 84 s each on 16 vCPUs (AMD EPYC).", "PBEsol single point of a clean slab, with the search for lower states, in the DFT code (96 atoms): 185 s on 16 vCPUs (Intel Xeon 6975P-C).", "PBEsol states of a free atom in the DFT code (1 atoms): 10 s on 8 vCPUs (AMD EPYC).", "PBEsol points that settle a saddle, and its search for lower states, in the DFT code, 7 runs (97 atoms): 23 to 83 s each on one H100.", "PBEsol points that settle a minimum, and its search for lower states, in the DFT code, 6 runs (97 atoms): 21 to 58 s each on one H100.", "PBEsol single points that steer the search in the DFT code, 5 runs (97 atoms): 10 to 13 s each on one H100.", "RPBE relaxation of a bulk metal in the DFT code (1 atoms): 6 s on 8 vCPUs (AMD EPYC).", "RPBE relaxation of a clean slab, 2 runs (96 atoms): 47 to 169 s each on 16 vCPUs (Intel Xeon, Intel Xeon 6975P-C).", "RPBE single point of a clean slab, with the search for lower states, in the DFT code (96 atoms): 133 s on 16 vCPUs (AMD EPYC).", "RPBE states of a free atom in the DFT code (1 atoms): 10 s on 8 vCPUs (AMD EPYC).", "RPBE points that settle a saddle, and its search for lower states, in the DFT code, 8 runs (97 atoms): 24 to 86 s each on one H100.", "RPBE points that settle a minimum, and its search for lower states, in the DFT code, 7 runs (97 atoms): 22 to 32 s each on one H100.", "RPBE single points that steer the search in the DFT code, 8 runs (97 atoms): 10 to 30 s each on one H100."]}